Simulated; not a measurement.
{"formula": "Yb6NpO12", "space_group": "R-3", "property": "a calculation that gave no result", "of": {"calculation": "a fit to the energies of spin orders", "settings": {"transition": "Curie"}}, "method": {"name": "a fit to the energies of spin orders, for the crystal as relaxed in r²SCAN+U (U = 1 eV on Np)", "program": "The DFT code for the ground state"}, "notes": ["The remaining notes are on the crystal's structure and ground state.", "r²SCAN binds trivalent Yb too weakly, by about 0.6 eV for each Yb atom beyond its usual error, and divalent YbCl₂ by 0.4, in our tests against measurement. It also puts Yb's filled 4f levels too high, which narrows the gap of a compound of divalent Yb or closes it.", "The ground state's moments on neptunium are the spins alone, without the orbital moments that spin–orbit coupling brings. The real moments on neptunium, and their order, may be quite different, or they may vanish.", "Beside the open 4f shell of trivalent Ce, Eu or Yb, the gap in r²SCAN+U usually opens at the 4f levels, and was 4 to 8 times too narrow in our tests on five oxides.", "With spin–orbit coupling a gap in r²SCAN+U is usually too narrow, so it needn't be nearer the real one than the gap without.", "r²SCAN+U can choose the wrong magnetic order, or give one to a crystal that really has none."], "caution": "The crystal's structure or ground state is in some doubt; see the notes after the results.", "structure": {"cell": {"a": 9.761, "c": 9.228}, "sites": [["Yb", "18f", 0.0387, 0.2517, 0.6428], ["Np", "3a", 0, 0, 0], ["O", "18f", 0.03, 0.2205, 0.3978], ["O", "18f", 0.0372, 0.1977, 0.8859]], "relaxed_in": "r²SCAN+U (U = 1 eV on Np)", "starting_structure": "a guess, made by putting other elements into another crystal's structure, and relaxing or resizing it with learned potentials"}, "ground_state": {"method": "r²SCAN+U", "program": "dft", "energy_above_hull_meV_per_atom": 0, "magnetic_order": "ferromagnetic", "kind_of_order_is_decided_in_this_method": false}, "notes_on_the_results": {"notes": ["The calculation in r²SCAN+U (U = 1 eV on Np) gave no ordering temperature. The couplings were to be fitted to the energies of collinear orders. 12 runs were made, in cells of up to 38 atoms, of which 4 are left out, for moments that changed their sizes or directions. The k-meshes have 50 to 100 points. That leaves too few to fix the couplings, so there are no values. Spins that turn over or change size with their order don't follow a Heisenberg model.", "The remaining notes are on the crystal's structure and ground state.", "The magnetic order is undecided, since the lowest states are too close to rank with confidence.", "The gap depends on the order: in r²SCAN+U and on the same k-points, another state, with a net moment of 5.0 μB per formula unit, has a gap that is 0.06 eV wider.", "The ground state's band edges with spin–orbit coupling were looked for only at likely k-points, since a full search ended in a higher state. So its gap with that may be too wide."]}, "run_times": {"this_calculation": ["r²SCAN+U single point, 12 runs (spin-polarised): from 28 s to 8.5 min (both of those: 19 atoms, 100 k-points) on 16 vCPUs, summing to 30 min."]}}